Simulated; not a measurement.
{"formula": "FeNi15Al4", "space_group": "P4/mmm", "property": "magnetocrystalline anisotropy and orbital moments", "method": {"name": "r²SCAN with spin–orbit coupling, in the projected form, by second variation, summed by tetrahedra", "program": "dft", "known_error": "On 20 ferromagnetic metals in our tests, given their measured structures and orders, it had the measured easy direction for 16 and the anisotropy constant within a factor of two for 10, but another order can reverse its sign. r²SCAN has no unique form for spins that can tilt. On 60 random magnets with small cells, in the DFT code but with smearing, older PAW data and coarser k-meshes, the spin–orbit part in its multicollinear form, which we trust less, differed from the projected form's by a median of 21%, and had the other sign for 6. In the projected form, second variation came within 10% of self-consistent runs for 56 of the 58 of those that had both."}, "notes": ["The anisotropy is for 0 K, and includes the dipolar energy. We haven't tested the orbital moments against measurements.", "An element's sites are numbered as they come in the structure.", "The remaining notes are on the crystal's structure and ground state.", "r²SCAN can give a metal moments that are too large, or that the real one lacks, and can choose the wrong order."], "caution": "Some of these results are doubtful; see the notes after them.", "structure": {"cell": {"a": 3.527, "c": 17.592}, "sites": [["Fe", "1a", 0, 0, 0], ["Ni", "1c", 0.5, 0.5, 0], ["Ni", "2e", 0, 0.5, 0.5], ["Ni", "2h", 0.5, 0.5, 0.1996], ["Ni", "2h", 0.5, 0.5, 0.3997], ["Ni", "4i", 0, 0.5, 0.0984], ["Ni", "4i", 0, 0.5, 0.2997], ["Al", "2g", 0, 0, 0.2], ["Al", "2g", 0, 0, 0.4]], "relaxed_in": "r²SCAN", "starting_structure": "a calculated one from the Alexandria database"}, "values": {"anisotropy_constant_MJ_per_m3": -0.081, "anisotropy_energy_meV_per_magnetic_atom": -0.018, "easy_plane_at_right_angles_to": "c", "direction_is_clear_of_the_k_point_error": true, "field_that_turns_it_out_of_the_plane_T": 0.43, "spin_magnetisation_T": 0.48, "orbital_moments_μB": {"spins along c": {"Fe": 0.05, "Ni1": 0.042, "Ni2": 0.022, "Ni3": 0.018, "Ni4": 0.018, "Ni5": 0.035, "Ni6": 0.02}, "spins along a": {"Fe": 0.048, "Ni1": 0.039, "Ni2": 0.019, "Ni3": 0.023, "Ni4": 0.022, "Ni5": 0.033, "Ni6": 0.019}}}, "ground_state": {"method": "r²SCAN", "program": "dft", "energy_above_hull_meV_per_atom": 0, "magnetic_order": "ferromagnetic"}, "notes_on_the_results": {"notes": ["Spin–orbit coupling is added to the collinear state by second variation. In r²SCAN the spin moments within atomic spheres are Fe 3.20, Ni1 0.75, Ni2 0.36, Ni3 0.39, Ni4 0.37, Ni5 0.64, Ni6 0.35, Al1 −0.04, Al2 −0.03 μB. The magnetic atoms are taken to be those of Fe, Ni1 and Ni5.", "The spins lie in the plane at right angles to c. Along c they cost 0.0185 meV per magnetic atom more, so K = −0.081 MJ/m³, to within about 0.011 from the k-points and how they are summed.", "In meV per magnetic atom, the energy along a less that along c is made of +0.0002 from spin–orbit coupling in second variation with smearing, −0.0006 from removing the smearing and −0.0181 from the dipolar fields between the atoms (without a sample's shape). Half the change in each element's spin–orbit energy is Fe +0.0074, Ni −0.0073, Al −0.0002. That splits what two elements cause together equally between them, and would add up to the first part if second order were exact. The shares leave out what removing the smearing adds, so they are at best a rough guide to which element causes the anisotropy.", "Orbital moments are means over a site's atoms, projected on orthogonalised (Löwdin) atomic orbitals, in second variation, and positive where parallel to the atom's spin.", "As a magnet it has no easy axis, and so no magnetic hardness.", "The elements' parts nearly cancel, so second variation may be far off a self-consistent result.", "The dipolar part is summed over the spin density of the run without spin–orbit coupling. It leaves out each atom's field on itself, taking an atom to be all the points that lie nearest to it. With touching spheres as the atoms, it would be −0.0180 meV per magnetic atom, in place of −0.0181.", "In its projected form, r²SCAN sees the spin density only along the direction that is being tested, so a tilt of the spins away from that direction has no exchange field.", "By the DFT code's own check, second variation's spin–orbit part may be off even in sign, through terms of higher order in the coupling or too coarse a k-mesh.", "The finest k-mesh has 2,904 points. The directions' energies are summed on it by tetrahedra, which have no smearing but converge more slowly with the k-mesh. The density, the spin and orbital moments and the elements' shares have a Gaussian smearing of 0.1 eV. The PAW data and the cutoff, of 561 eV, are the defaults of the DFT code."]}, "run_times": {"this_property": ["r²SCAN single point (20 atoms, 363 k-points, spin-polarised): 43 s on 8 vCPUs (Intel Xeon).", "NumPy and SciPy, dipolar sum over the spin density: 10 s on 8 vCPUs (Intel Xeon).", "r²SCAN single point with force-theorem magnetic anisotropy, continued from the converged state (20 atoms, 363 k-points, 2,904-point k-mesh for the non-self-consistent bands, spin-polarised): 9.8 min on 8 vCPUs (Intel Xeon).", "Together these used 86 vCPU-minutes."]}}